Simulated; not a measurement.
{"formula": "Sc5Ru4Ge", "space_group": "P4/mmm", "property": "plasma frequency and Fermi velocity", "method": {"name": "r²SCAN", "program": "The DFT code and BoltzTraP2 26.3.1", "known_error": "In our tests on 28 metals, its plasma frequencies missed the measured ones by 13% in the median and were mostly too high, most of all in the magnets Fe and FeSn, at 1.7 and 2.6 times the measured."}, "notes": ["BoltzTraP2 interpolated the bands from 1965 irreducible k-points. The sums over the Fermi surface are at 300 K, without spin–orbit coupling. The plasma frequency is Drude's, unscreened. All electrons are taken to have one mean free path λ, which isn't calculated. Correlations that make electrons heavier are left out."], "structure": {"cell": {"a": 3.246, "c": 15.867}, "sites": [["Sc", "1a", 0, 0, 0], ["Sc", "2g", 0, 0, 0.1974], ["Sc", "2g", 0, 0, 0.392], ["Ru", "2h", 0.5, 0.5, 0.1012], ["Ru", "2h", 0.5, 0.5, 0.3027], ["Ge", "1d", 0.5, 0.5, 0.5]], "relaxed_in": "r²SCAN", "starting_structure": "a calculated one from the Open Quantum Materials Database"}, "values": {"plasma_frequency_eV": 5.54, "rms_fermi_velocity_1e5_m_per_s": 6.29, "resistivity_times_mean_free_path_1e-16_ohm_m2": 10.7, "lowest_plasma_frequency_eV": 3.42, "highest_plasma_frequency_eV": 6.34, "resistivity_times_mean_free_path_along_best_axis_1e-16_ohm_m2": 8.21, "resistivity_times_mean_free_path_along_worst_axis_1e-16_ohm_m2": 26.6}, "ground_state": {"method": "r²SCAN", "program": "dft", "energy_above_hull_meV_per_atom": 25, "magnetic_order": "none"}, "notes_on_the_results": {"notes": ["The plasma frequency is 6.34 eV in the ab plane and 3.42 along c, with a root mean square of 5.54. On their own k-mesh, these sums have 0.50 states per eV and atom at the Fermi level.", "The resistivity times λ is 8.21 × 10⁻¹⁶ Ω m² in the ab plane and 26.6 along c, with a harmonic mean of 10.7."]}, "run_times": {"this_property": ["r²SCAN single point with band energies (10 atoms, 288 k-points, bands at 56 k-points): 15 s on 4 vCPUs (AMD EPYC).", "r²SCAN single point with band energies, 9 runs (10 atoms, 288 k-points): from 10 s (bands at 128 k-points) to 31 s (bands at 982 k-points) on 16 vCPUs (AMD EPYC), summing to 3.0 min.", "BoltzTraP2, band interpolation and Boltzmann transport, 5 runs (10 atoms, 9 bands): from 7 s (56 irreducible k-points) to 30 s (1,965 irreducible k-points) on 4 vCPUs (Intel Xeon), summing to 68 s.", "Together these used 54 vCPU-minutes."]}}